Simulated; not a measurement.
{"material": "amorphous Zr₀.₆Hf₀.₄O₂ on Ge", "family": "amorphous insulators on silicon, germanium and other cubic channels", "design": {"channel": "Ge", "host": "Zr", "guest": "Hf", "share": 0.4, "nitrogen": 0}, "what": "one cell of amorphous Zr₀.₆Hf₀.₄O₂", "formula": "Hf13Zr20O66", "method": "Quenched from the melt with the learned potential PET-MAD, which also gave the vibrations, and relaxed with its cell in r²SCAN (our DFT code). The gap with vibrations is from one snapshot, so its difference from the gap at rest is noisy. A gap is at Γ. It passes over one filled level for every 20 anions, and up to as many empty ones that are spread over fewer than ten atoms. The optical permittivity is from r²SCAN in VASP.", "check_against_measurements": {"summary": "This method failed its check, against internal photoemission from one group on 12 channels and photoemission from seven groups on silicon. Between channels, a change in the insulator's conduction edge over the channel's valence edge was 0.68 eV off (root mean square), where 0.5 was allowed and predicting no change gives 0.70. A change of insulator was 0.69 eV off for electrons, against 0.64, and 0.87 for holes, against 0.92. Without silica, both were about twice as far off as predicting no change. Against internal photoemission, the conduction edges of insulators other than silica lay 0.5 eV too low on silicon, on average, and 0.5 eV too high on germanium. Barriers for holes were 0.7 eV too high on average, and Al₂O₃'s and HfO₂'s on silicon 0.9 to 2.3 eV too high. Nine of the alloy channels weren't compared, SiGe among them. The channel's gap, which the barrier for electrons subtracts, is unchecked, as are the density, the permittivity and the bonds.", "properties": {}}, "caveats": ["By our own rule, a cell is partly crystallised if its cations' strongest Bragg peak is over half a perfect crystal's. Glassy ones have 0.15 to 0.4 of it, and some lie between.", "The hybrid's gaps of these glasses can miss those of real films by about 2 eV either way. Silica's is 9.9 eV against a measured 8.9 (Afanas'ev and Stesmans, 2000)."], "quench_ps": 14.1, "partly_crystallised": false, "density_g_cm3": 7.058, "optical_permittivity_zz": 4.584, "gap_ev": {"r2scan": 4.411, "hse06": 5.228, "dielectric_dependent_pbe0": 5.691, "dielectric_dependent_pbe0_with_vibrations": 5.568}, "cations": {"Hf": {"anions_around": 6.846, "median_bond_angstrom": 2.13}, "Zr": {"anions_around": 6.8, "median_bond_angstrom": 2.131}}, "largest_force_left_ev_angstrom": 0.046, "structure_from_learned_potential": {"lattice_angstrom": [[10.738, 0.0, 0.0], [0.0, 10.738, 0.0], [0.0, 0.0, 10.738]], "sites_fractional": [["O", 0.2919, 0.2989, 0.2844], ["Hf", 0.7843, 0.5895, 0.9834], ["Zr", 0.3274, 0.6858, 0.9891], ["O", 0.1474, 0.914, 0.6689], ["O", 0.3155, 0.2777, 0.0322], ["O", 0.1335, 0.5757, 0.3176], ["O", 0.4114, 0.5127, 0.9284], ["Hf", 0.4891, 0.9659, 0.415], ["O", 0.175, 0.7934, 0.0515], ["O", 0.3853, 0.6422, 0.6696], ["Zr", 0.1198, 0.1947, 0.3517], ["O", 0.6966, 0.932, 0.0706], ["O", 0.8463, 0.5736, 0.7986], ["O", 0.6739, 0.8743, 0.3034], ["O", 0.9739, 0.5953, 0.0008], ["Zr", 0.9909, 0.4987, 0.4263], ["O", 0.792, 0.4303, 0.075], ["O", 0.8176, 0.3703, 0.2914], ["Zr", 0.8351, 0.7221, 0.6747], ["O", 0.6035, 0.0373, 0.5528], ["O", 0.5161, 0.1335, 0.0215], ["Zr", 0.9128, 0.2903, 0.1331], ["O", 0.9186, 0.3595, 0.7802], ["O", 0.4049, 0.1894, 0.5748], ["Zr", 0.7842, 0.7299, 0.3758], ["O", 0.035, 0.6937, 0.723], ["O", 0.7193, 0.8055, 0.5439], ["O", 0.9902, 0.1091, 0.213], ["Zr", 0.421, 0.3239, 0.435], ["O", 0.1761, 0.3594, 0.7913], ["Hf", 0.2396, 0.0832, 0.6067], ["Zr", 0.2223, 0.741, 0.6982], ["O", 0.3305, 0.9655, 0.4977], ["O", 0.1409, 0.8207, 0.2892], ["O", 0.5687, 0.0159, 0.8084], ["O", 0.3209, 0.0877, 0.7841], ["O", 0.647, 0.6018, 0.3758], ["Zr", 0.3405, 0.4616, 0.7567], ["O", 0.9515, 0.8613, 0.1379], ["O", 0.4871, 0.8122, 0.9833], ["O", 0.4006, 0.6993, 0.1748], ["Zr", 0.7672, 0.2814, 0.4571], ["Hf", 0.5156, 0.6036, 0.5331], ["O", 0.4727, 0.1494, 0.345], ["O", 0.0927, 0.0446, 0.4679], ["Zr", 0.3934, 0.1379, 0.1737], ["Hf", 0.4122, 0.9702, 0.905], ["O", 0.2045, 0.5667, 0.0911], ["Zr", 0.0362, 0.5225, 0.8084], ["Zr", 0.3012, 0.6837, 0.3439], ["O", 0.2237, 0.0737, 0.2434], ["Zr", 0.2069, 0.391, 0.1353], ["O", 0.0704, 0.3014, 0.0187], ["O", 0.3085, 0.8268, 0.8441], ["Zr", 0.8231, 0.9925, 0.2105], ["O", 0.0701, 0.4736, 0.6009], ["O", 0.2016, 0.7293, 0.5082], ["O", 0.923, 0.9034, 0.6198], ["O", 0.6743, 0.6499, 0.1262], ["O", 0.6612, 0.254, 0.8542], ["Zr", 0.7, 0.0786, 0.9417], ["Hf", 0.666, 0.4706, 0.2372], ["O", 0.6506, 0.2918, 0.6165], ["Zr", 0.7877, 0.9985, 0.5198], ["O", 0.531, 0.3847, 0.1469], ["Hf", 0.5615, 0.8097, 0.1538], ["O", 0.0655, 0.0329, 0.9546], ["Zr", 0.0663, 0.8603, 0.476], ["Hf", 0.0135, 0.2846, 0.6334], ["O", 0.8345, 0.4347, 0.5533], ["Hf", 0.1227, 0.9601, 0.1273], ["Hf", 0.9747, 0.9561, 0.7997], ["Hf", 0.738, 0.42, 0.73], ["O", 0.3881, 0.526, 0.3917], ["O", 0.4527, 0.9516, 0.2216], ["O", 0.0847, 0.1367, 0.7333], ["O", 0.8965, 0.8997, 0.3786], ["Hf", 0.0524, 0.6815, 0.1618], ["O", 0.2133, 0.5982, 0.8361], ["O", 0.9762, 0.2957, 0.4447], ["Zr", 0.1825, 0.1822, 0.9015], ["O", 0.434, 0.3027, 0.8031], ["O", 0.9297, 0.6781, 0.4988], ["O", 0.2851, 0.0378, 0.0257], ["O", 0.6504, 0.4885, 0.8911], ["Hf", 0.5381, 0.1721, 0.7003], ["O", 0.8411, 0.0713, 0.8273], ["O", 0.0576, 0.3553, 0.2461], ["O", 0.5988, 0.3625, 0.3866], ["O", 0.4564, 0.765, 0.4326], ["O", 0.191, 0.2515, 0.524], ["O", 0.7895, 0.1554, 0.0941], ["O", 0.8489, 0.8184, 0.8358], ["Zr", 0.5267, 0.3511, 0.9633], ["O", 0.6646, 0.586, 0.6483], ["O", 0.8997, 0.6177, 0.2682], ["O", 0.8573, 0.1604, 0.5894], ["O", 0.4425, 0.4328, 0.5945], ["O", 0.769, 0.1087, 0.3607]]}, "structure_after_r2scan": {"lattice_angstrom": [[10.753, -0.233, 0.261], [-0.233, 10.612, -0.071], [0.261, -0.071, 10.734]], "sites_fractional": [["O", 0.2916, 0.3015, 0.2828], ["Hf", 0.7907, 0.6186, 0.9684], ["Zr", 0.3256, 0.6897, 0.9839], ["O", 0.1423, 0.9164, 0.672], ["O", 0.3217, 0.2846, 0.0305], ["O", 0.1428, 0.5696, 0.3085], ["O", 0.4124, 0.5216, 0.9273], ["Hf", 0.4839, 0.9718, 0.4124], ["O", 0.1764, 0.7964, 0.0546], ["O", 0.3918, 0.6543, 0.664], ["Zr", 0.1174, 0.1945, 0.3509], ["O", 0.6954, 0.9359, 0.0692], ["O", 0.8546, 0.5616, 0.7864], ["O", 0.6778, 0.8708, 0.2985], ["O", 0.9743, 0.603, 0.993], ["Zr", 0.9906, 0.4943, 0.4276], ["O", 0.7995, 0.4389, 0.0723], ["O", 0.8198, 0.3676, 0.2911], ["Zr", 0.8247, 0.7082, 0.6676], ["O", 0.5969, 0.0318, 0.5538], ["O", 0.5137, 0.1313, 0.0207], ["Zr", 0.9108, 0.3046, 0.1266], ["O", 0.9179, 0.3489, 0.7819], ["O", 0.406, 0.1904, 0.5724], ["Zr", 0.7924, 0.7331, 0.3646], ["O", 0.0361, 0.7094, 0.7383], ["O", 0.7102, 0.7913, 0.5397], ["O", 0.9949, 0.101, 0.2134], ["Zr", 0.4191, 0.3282, 0.4341], ["O", 0.1823, 0.3611, 0.7885], ["Hf", 0.2382, 0.0881, 0.6062], ["Zr", 0.2263, 0.7481, 0.6947], ["O", 0.3203, 0.9616, 0.4948], ["O", 0.1287, 0.8201, 0.2926], ["O", 0.5715, 0.0169, 0.8079], ["O", 0.3289, 0.0893, 0.7819], ["O", 0.6522, 0.602, 0.3724], ["Zr", 0.3468, 0.4681, 0.7544], ["O", 0.942, 0.8509, 0.1436], ["O", 0.4834, 0.8201, 0.9858], ["O", 0.3941, 0.6929, 0.1714], ["Zr", 0.7611, 0.2798, 0.4569], ["Hf", 0.5273, 0.6147, 0.5317], ["O", 0.4698, 0.1551, 0.342], ["O", 0.0866, 0.0496, 0.4783], ["Zr", 0.3916, 0.1436, 0.175], ["Hf", 0.4122, 0.9759, 0.9096], ["O", 0.1935, 0.5642, 0.0744], ["Zr", 0.0397, 0.52, 0.8048], ["Zr", 0.3058, 0.6805, 0.3483], ["O", 0.2247, 0.0676, 0.2522], ["Zr", 0.2117, 0.3963, 0.1376], ["O", 0.0779, 0.3012, 0.018], ["O", 0.3104, 0.8312, 0.8426], ["Zr", 0.8225, 0.9946, 0.2089], ["O", 0.0656, 0.4747, 0.6045], ["O", 0.1962, 0.7273, 0.5079], ["O", 0.9093, 0.8957, 0.6315], ["O", 0.6795, 0.6546, 0.1265], ["O", 0.6624, 0.2568, 0.8544], ["Zr", 0.7019, 0.0823, 0.941], ["Hf", 0.6752, 0.4701, 0.2312], ["O", 0.6451, 0.2916, 0.6166], ["Zr", 0.7825, 0.994, 0.5281], ["O", 0.5341, 0.3816, 0.1488], ["Hf", 0.5602, 0.8097, 0.1532], ["O", 0.0665, 0.0207, 0.9516], ["Zr", 0.0639, 0.8597, 0.4791], ["Hf", 0.0119, 0.2749, 0.6351], ["O", 0.8318, 0.4377, 0.5507], ["Hf", 0.1191, 0.9617, 0.1323], ["Hf", 0.9763, 0.9245, 0.8089], ["Hf", 0.7384, 0.4117, 0.7357], ["O", 0.392, 0.5291, 0.3948], ["O", 0.4546, 0.9525, 0.2222], ["O", 0.0882, 0.1376, 0.7364], ["O", 0.8954, 0.9051, 0.3875], ["Hf", 0.0557, 0.6768, 0.1608], ["O", 0.2163, 0.6021, 0.8273], ["O", 0.9747, 0.2926, 0.4479], ["Zr", 0.1821, 0.182, 0.9012], ["O", 0.4402, 0.3118, 0.8007], ["O", 0.9312, 0.6803, 0.4975], ["O", 0.2784, 0.0454, 0.0283], ["O", 0.6547, 0.496, 0.8964], ["Hf", 0.529, 0.1685, 0.7018], ["O", 0.8452, 0.0433, 0.8346], ["O", 0.0567, 0.3531, 0.245], ["O", 0.6018, 0.3629, 0.3863], ["O", 0.4624, 0.7715, 0.425], ["O", 0.1957, 0.2566, 0.5196], ["O", 0.7969, 0.1571, 0.0929], ["O", 0.8284, 0.785, 0.8546], ["Zr", 0.5235, 0.3599, 0.9635], ["O", 0.6638, 0.5822, 0.6564], ["O", 0.9046, 0.6062, 0.2724], ["O", 0.848, 0.1595, 0.5973], ["O", 0.4492, 0.4399, 0.5914], ["O", 0.7663, 0.1048, 0.3662]]}, "run_times": ["r²SCAN and HSE06 on the channel's crystal in our DFT code (8 atoms): 44 s on 16 vCPUs (Intel Xeon).", "melt, quench and vibrations of the glass with PET-MAD, 6 runs (99 atoms): 1,718 to 1,877 s each on 4 vCPUs (AMD EPYC).", "r²SCAN relaxation of the glass in our DFT code, 6 runs (99 atoms): 141 to 843 s each on 16 vCPUs (AMD EPYC, Intel Xeon).", "levels of the glass in our DFT code, once with HSE06 and twice with dielectric-dependent PBE0, 6 runs (99 atoms): 269 to 452 s each on 16 vCPUs (AMD EPYC).", "melt and quench of the insulator on the channel with PET-MAD, 10 runs (224 atoms): 1,155 to 3,379 s each on 16 vCPUs (AMD EPYC).", "r²SCAN relaxation of the stack in our DFT code, 10 runs (224 atoms): 191 to 580 s each on 16 vCPUs (AMD EPYC, Intel Xeon)."]}